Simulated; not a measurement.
{"formula": "Ni2CuZn5", "space_group": "I4/mmm", "property": "plasma frequency and Fermi velocity", "method": {"name": "r²SCAN", "program": "The DFT code and BoltzTraP2 26.3.1", "known_error": "In our tests on 28 metals, its plasma frequencies missed the measured ones by 13% in the median and were mostly too high, most of all in the magnets Fe and FeSn, at 1.7 and 2.6 times the measured."}, "notes": ["BoltzTraP2 interpolated the bands from 3349 irreducible k-points. The sums over the Fermi surface are at 300 K, without spin–orbit coupling. The plasma frequency is Drude's, unscreened. All electrons are taken to have one mean free path λ, which isn't calculated. Correlations that make electrons heavier are left out."], "values": {"plasma_frequency_eV": 7.03, "rms_fermi_velocity_1e5_m_per_s": 7.86, "resistivity_times_mean_free_path_1e-16_ohm_m2": 8.1, "lowest_plasma_frequency_eV": 6.89, "highest_plasma_frequency_eV": 7.31, "resistivity_times_mean_free_path_along_best_axis_1e-16_ohm_m2": 8.03, "resistivity_times_mean_free_path_along_worst_axis_1e-16_ohm_m2": 8.13}, "structure": {"cell": {"a": 5.292, "c": 7.02}, "sites": [["Ni", "4c", 0, 0.5, 0], ["Cu", "2a", 0, 0, 0], ["Zn", "2b", 0, 0, 0.5], ["Zn", "8f", 0.25, 0.25, 0.25]], "relaxed_in": "r²SCAN", "starting_structure": "a calculated one from the Alexandria database"}, "ground_state": {"method": "r²SCAN", "program": "dft", "energy_above_hull_meV_per_atom": 35, "magnetic_order": "none"}, "notes_on_the_results": {"notes": ["The plasma frequency is 6.89 eV in the ab plane and 7.31 along c, with a root mean square of 7.03. On their own k-mesh, these sums have 0.38 states per eV and atom at the Fermi level.", "The resistivity times λ is 8.13 × 10⁻¹⁶ Ω m² in the ab plane and 8.03 along c, with a harmonic mean of 8.10."]}, "run_times": {"this_property": ["r²SCAN single point with band energies, 2 runs (8 atoms, 432 k-points): 11 s (bands at 75 k-points) and 17 s (bands at 196 k-points) on 4 vCPUs (AMD EPYC).", "r²SCAN single point with band energies, 8 runs (8 atoms, 432 k-points): from 10 s (bands at 320 k-points) to 23 s (bands at 1,675 k-points) on 16 vCPUs (AMD EPYC), summing to 2.0 min.", "BoltzTraP2, band interpolation and Boltzmann transport, 4 runs (8 atoms, 4 bands): from 11 s (196 irreducible k-points) to 21 s (1,183 irreducible k-points) on 4 vCPUs (AMD EPYC), summing to 59 s.", "BoltzTraP2, band interpolation and Boltzmann transport (8 atoms, 4 bands, 3,349 irreducible k-points): 67 s on 32 vCPUs (AMD EPYC).", "Together these used 73 vCPU-minutes."]}}